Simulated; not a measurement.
{"formula": "CaPd2Ge2", "space_group": "P4/nmm", "property": "orbital make-up of the electronic states", "method": {"name": "r²SCAN, with Löwdin's projections of the states", "program": "our DFT code", "known_error": "In our tests on 61 crystals, our DFT code and VASP agreed within 0.05 eV on a centre and 1 point on a share nine times in ten, but another choice of orbitals often changes a share by 10 to 60% of itself, and typically moves a centre by 0.1 eV, or by 0.3 for an early metal's d and 0.7 for a metal's p."}, "notes": ["Our DFT code projects the states on free atoms' orbitals, made orthogonal by Löwdin's method, and our own script averages over energy, so counts and shares are approximate.", "A shell's centre is the mean energy of the middle 80% of its filled states, over all its element's atoms, and its marks are the means around their 10% and 90% points. Its count includes its share of the bonds, so a formally empty shell has one too.", "Energies are from the Fermi level, and states are counted down to −12 eV, or −17 for Ge 4s and Ge 4p. A shell may have gaps between its marks, so its centre is a mean and needn't be a level. Weight in a distant band can pull a mark far out, and the centre too.", "Densities of states are of both spins, and are converged to about 5%, except beside narrow peaks and in dips. Those at the Fermi level are averaged over about 0.1 eV, so beside a steep edge they take in its tail.", "The rest of the states lies in shells that aren't named, such as most elements' outer s, or in no orbital, as between the atoms. Most metals' empty p shells aren't projected on, so their neighbours' counts and shares take in part of that weight.", "The empty d shell of Ca is projected on for the shares, and not for the counts.", "The d shell of Ca is wide enough to take in part of the neighbours' states, so its weight at the Fermi level can be too high."], "caution": "The crystal's structure or ground state is in some doubt; see the notes after the results.", "structure": {"origin_choice": 2, "cell": {"a": 4.265, "c": 10.322}, "sites": [["Ca", "2c", 0.25, 0.25, 0.2528], ["Pd", "2a", 0.75, 0.25, 0], ["Pd", "2c", 0.25, 0.25, 0.6324], ["Ge", "2b", 0.75, 0.25, 0.5], ["Ge", "2c", 0.25, 0.25, 0.8718]], "relaxed_in": "r²SCAN", "starting_structure": "a calculated one from the Alexandria database"}, "values": {"filled_shells": {"Pd 4d": {"electrons_per_atom": 9.3, "centre_eV": -3.7, "lower_mark_eV": -5.2, "upper_mark_eV": -2.1}, "Ge 4s": {"electrons_per_atom": 1.5, "centre_eV": -8.8, "lower_mark_eV": -10.6, "upper_mark_eV": -2.4}, "Ge 4p": {"electrons_per_atom": 3.0, "centre_eV": -3.25, "lower_mark_eV": -5.9, "upper_mark_eV": -0.5}}, "states_at_the_fermi_level_per_eV_per_atom": 0.45, "mean_states_per_eV_per_atom_in_ranges_from_the_fermi_level": {"−1.5 to 0 eV": 0.46, "−0.3 to 0 eV": 0.49, "0 to 0.3 eV": 0.43, "0 to 1.5 eV": 0.38}, "shares_at_the_fermi_level_percent": {"Ge 4p": 45, "Pd 4d": 26, "Ca 3d": 16, "Ge 4s": 5, "the rest": 8}, "states_at_the_fermi_level_per_eV_per_atom_of_its_element": {"Ca 3d": 0.36, "Pd 4d": 0.29, "Ge 4s": 0.06, "Ge 4p": 0.5}}, "ground_state": {"method": "r²SCAN", "program": "our DFT code", "energy_above_hull_meV_per_atom": 32, "magnetic_order": "none"}, "notes_on_the_results": {"notes": ["Within 1.5 eV of the Fermi level the density of states, per eV and atom and averaged over about 0.1 eV, is highest (0.56) at −0.45 eV. Within 1.5 eV of the Fermi level it is lowest (0.26) at +1.35 eV.", "The remaining notes are on the crystal's structure and ground state.", "The crystal lies 32 meV per atom above another structure of this formula, one from the Materials Project in space group I4/mmm."]}, "run_times": {"this_property": ["Our DFT code, r²SCAN single point with density of states, 2 runs (10 atoms, 256 k-points, 1,792-point k-mesh for the density of states): 10 to 12 s each on 16 vCPUs (AMD EPYC).", "Of these, the runs added for the analysis of the shells (methods run: r²SCAN) used 2.7 vCPU-minutes.", "Of these, the runs added for the analysis of the Fermi level (methods run: r²SCAN) used 3.2 vCPU-minutes.", "A calculation may also rest on runs that weren't added for it."]}}